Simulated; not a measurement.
{"film": "amorphous InGaZnO₄", "defect": "one added H", "method": "Plane-wave PAW DFT in VASP 6.6.1, with the potentials In_d, Ga_d_GW, Zn, O and H, at 450 eV, in a periodic amorphous cell of about 72 metal atoms, made self-consistent at the one k-point (¼, ¼, ¼). Each run begins with a rough one in PBEsol, which in a charged cell gives a BRMIX warning, as it starts from neutral atoms. Every run is a single point at a structure that r²SCAN relaxed in our DFT code, in a cell that a learned potential had quenched. A defect's structure is a minimum from a search about one site. It needn't be the lowest there, nor its charge the stable one. The cell has one defect for about 100 O, and a uniform background cancels any charge. Its O are matched to the perfect film's by the least movement, which also names any vacant site, and a distance from the defect is from the nearest of that site and its H. r²SCAN and LAK are meta-GGAs, and HSE06 is a screened hybrid. A quadrupole coupling, as NMR sees it, is C_Q = eQV_zz/h, where V_zz is the largest principal value in size of the electric field gradient at the nucleus, with the atoms at rest and no spin. η is that tensor's asymmetry, from 0 to 1, and near 1 the sign of C_Q means little. Q is 2.85783 for ²H, −25.58 for ¹⁷O, 772 for ¹¹⁵In, 107 for ⁷¹Ga and 122 for ⁶⁷Zn, in mb (Pyykkö, Mol. Phys. 116, 1328, 2018), the last good to 8%. The cores are frozen, so their polarisation is left out. The atoms described are any H, any hydroxyl's O, the nearest metal to any H on metal and, where electrons are trapped, the nearby metal or pair of metals whose spheres gain most s electrons in r²SCAN. Beside an H, those must also match the metals that hold the electrons in our DFT code. If that leaves no O or no metal, the most changed one is added, which is that within 4 Å whose 1s level the defect moves most, up or down. In, Ga and Zn count as bonded to O within 2.65, 2.35 and 2.5 Å, and to H within 2.45, 2.2 and 2.25, and H to O within 1.3.", "film's_making": "The film is modelled by 8 cubic, periodic and stoichiometric cells of 168 atoms, with no surface and no hydrogen of their own. A learned potential cooled each from a melt, at 10 K/ps from 1,900 to 700 K, at no pressure. r²SCAN relaxed the cells to zero pressure, though a cube keeps a shear stress of about 1 GPa, and aged them: it put a vacancy (neutral, and +2) or a proton at each O, or a hydride beside each metal atom, relaxed, undid that and relaxed again, and kept any form that was over 0.04 eV lower with no O–O or metal–metal bond. A wider search can still find lower ones. A sputtered or ALD film isn't made so, and its structure may differ.", "known_errors": "Against PySCF's r²SCAN with all electrons in 11 small molecules, the gradients at In, Ga and Zn were on average 10 to 12% too small with the usual potentials, and 2 to 4% with semicore ones, which free the next s and p shells. With either they were about 4% too small at O, and 3% too large at H. In four cells of amorphous InGaZnO₄, semicore potentials raised In's by 10%, Ga's by 9% and Zn's by 4%. No value here is corrected for that. In five defects' cells with the usual potentials, a cutoff of 600 eV or four k-points moved an element's in r²SCAN by under 1% on average. No larger cell was tried, and no second code has repeated a film.", "lab_check": "Against seven measured couplings of Zn, Ga and O in crystalline oxides and hydroxides, r²SCAN's median miss was 20%, which misses our bar of 15%, LAK's 20% and HSE06's 18%. r²SCAN's were 20 to 26% too small at three Ga, 43% at the one Zn, and up to 17% too large at three O. With semicore potentials, which we tried afterwards, its median miss was 18%. We found none at In or H, or in a film.", "series": "Quadrupole couplings: added H atoms in amorphous InGaZnO₄", "cell": {"name": "cell 2, site 100", "atoms_with_no_defect": "In24 Ga24 Zn24 O96", "side_Å": 12.93, "film's_density_g/cm³": 5.84}, "charge": "−1", "hydrogen_is": "a hydroxyl", "atoms_within_4_Å_of_the_defect_or_described_below,_by_their_numbers_in_this_cell,_xyz_in_Å": "H 168: 0.00 0.00 0.00; O 100: -0.15 0.90 0.39; O 167: -0.32 -1.67 -0.65; O 144: 2.30 0.61 -0.50; Ga 36: 1.55 1.85 0.79; In 1: -2.24 1.23 0.10; Zn 59: -1.32 -1.19 -2.20; O 156: -1.97 0.69 -1.95; Zn 69: 1.18 -0.98 2.49; O 117: -2.80 -0.70 0.90; In 3: -1.62 -2.46 0.87; In 7: -0.60 0.97 3.02; In 20: 1.39 -2.89 -0.68; In 18: 1.94 1.73 -2.22; O 124: 1.28 3.15 -0.55; O 140: -0.28 -2.33 2.54; O 154: 2.16 -2.42 1.28; O 91: 0.68 2.76 2.20; O 95: -0.27 -0.40 -3.69; O 137: -2.58 1.68 2.27; O 165: -1.72 3.48 0.23; O 118: 0.13 2.58 -2.93", "about_this_form": ["In r²SCAN this form's highest filled level lies over the conduction edge or within 0.3 eV of it, so in a larger cell the band may take its electrons.", "Its H is bonded as at charge +1, and metals nearby trap the two further electrons. Except in Ga-rich films with no In, such forms nearly always lie over their site's form at +1 in HSE06, even with the Fermi level at the conduction edge."], "nuclei": [{"nucleus": "²H of atom 168", "is": "a hydroxyl's H", "neighbours_(and_how_many_O_each_metal_has)": "nearest O at 0.988 and 1.82 Å; its O has Ga at 1.98 Å (5 O), In at 2.14 Å (6 O)", "C_Q_MHz": {"r²SCAN": 0.223, "LAK": 0.222, "HSE06": 0.225}, "η": {"r²SCAN": 0.08, "LAK": 0.08, "HSE06": 0.08}}, {"nucleus": "¹⁷O of atom 100", "is": "a hydroxyl's O", "neighbours_(and_how_many_O_each_metal_has)": "Ga at 1.98 Å (5 O), In at 2.14 Å (6 O); H at 0.988 Å", "from_the_defect_Å": 0.99, "in_the_perfect_film": "Ga at 1.93 Å (5 O), Zn at 1.98 Å (4 O), In at 2.09 Å (5 O)", "moved_from_there_Å": 1.14, "in_the_perfect_film_in_r²SCAN": {"C_Q_MHz": 3.28, "η": 0.54}, "C_Q_MHz": {"r²SCAN": 6.0, "LAK": 5.97, "HSE06": 6.39}, "η": {"r²SCAN": 0.69, "LAK": 0.8, "HSE06": 0.62}}, {"nucleus": "¹¹⁵In of atom 7", "is": "a metal with a share of the trapped electrons", "neighbours": "O at 2.19, 2.23, 2.35 and 2.36 Å; nearest metal Zn at 2.69 Å", "from_the_defect_Å": 3.23, "in_the_perfect_film": "O at 2.09, 2.10, 2.10, 2.15 and 2.24 Å; nearest metal Zn at 2.92 Å", "moved_from_there_Å": 0.43, "s_electrons_gained_in_r²SCAN": 0.18, "in_the_perfect_film_in_r²SCAN": {"C_Q_MHz": -189, "η": 0.55}, "C_Q_MHz": {"r²SCAN": 237, "LAK": -248, "HSE06": -255}, "η": {"r²SCAN": 0.97, "LAK": 0.94, "HSE06": 0.96}}, {"nucleus": "⁶⁷Zn of atom 69", "is": "a metal with a share of the trapped electrons", "neighbours": "O at 1.93, 1.99 and 2.12 Å; nearest metal In at 2.69 Å", "from_the_defect_Å": 2.92, "in_the_perfect_film": "O at 1.93, 1.97, 1.98 and 2.01 Å; nearest metal Ga at 3.05 Å", "moved_from_there_Å": 0.37, "s_electrons_gained_in_r²SCAN": 0.07, "in_the_perfect_film_in_r²SCAN": {"C_Q_MHz": 22.0, "η": 0.23}, "C_Q_MHz": {"r²SCAN": 32.9, "LAK": 33.8, "HSE06": 34.0}, "η": {"r²SCAN": 0.63, "LAK": 0.58, "HSE06": 0.6}}], "other_atoms_within_4_Å": {"columns": "the atom (and its neighbours), its distance from the defect in Å, C_Q in MHz in the perfect film in r²SCAN, the same here in r²SCAN, LAK and HSE06, and η here in r²SCAN", "rows": ["O 167 (In2Zn) 1.82 5.32 3.46 3.23 3.64 0.48", "O 144 (In2Ga) 2.43 3.50 3.34 3.09 3.49 0.58", "Ga 36 (5 O) 2.54 10.2 -18.6 -18.8 -19.3 0.54", "In 1 (6 O, was 5 O) 2.56 304 -70 -69 -74 0.97", "Zn 59 (4 O) 2.83 19.7 18.6 19.0 19.0 0.42", "O 156 (InGaZn2) 2.86 -2.79 -1.56 -1.38 -1.73 0.10", "O 117 (In2Zn) 3.02 4.65 4.18 3.90 4.41 0.66", "In 3 (6 O) 3.07 124 109 108 117 0.49", "In 20 (5 O) 3.28 -160 -167 -163 -176 0.96", "In 18 (5 O) 3.41 184 -163 -161 -175 0.90", "O 124 (In3Ga) 3.44 3.12 2.81 2.69 2.88 0.80", "O 140 (In2Zn2) 3.46 -2.77 -2.75 -2.64 -2.99 0.86", "O 154 (In2GaZn) 3.49 -2.27 -2.11 -2.02 -2.17 0.01", "O 91 (In2Ga2) 3.59 2.03 2.52 2.47 2.77 0.69", "O 95 (Ga2Zn) 3.72 4.69 4.63 4.30 4.85 0.84", "O 137 (In2GaZn) 3.82 -2.51 -2.72 -2.60 -2.78 0.37", "O 165 (In4) 3.88 -2.32 2.41 2.26 2.50 0.71", "O 118 (In2GaZn) 3.91 2.47 2.64 2.51 2.78 0.33"]}, "run_times": ["r²SCAN ground state, with core levels and field gradients, in VASP, 2 runs (168 to 169 atoms): 777 to 1,333 s each on 16 vCPUs (AMD EPYC).", "LAK ground state, with core levels and field gradients, in VASP (169 atoms): 956 s on 16 vCPUs (AMD EPYC).", "HSE06 ground state, with core levels and field gradients, in VASP (169 atoms): 3,044 s on 16 vCPUs (AMD EPYC)."]}